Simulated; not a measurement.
{"formula": "InGaO3", "space_group": "P6_3/mmc", "property": "point defect", "of": {"defect": "F on O's site", "site": ["O", "4f", "1/3", "2/3", 0.0875]}, "method": {"name": "r²SCAN supercell at one k-point, searched from several starting structures in PBEsol, corrected for its size, and set against HSE06's band edges, with the energies of the states that are stable or nearly so from a larger supercell of 190 atoms", "program": "VASP 6.6.1, with our DFT code for the band edges and the permittivity, and pydefect 0.10.1 for the correction", "known_error": "Twenty donors' levels were 0.15 eV from measured ones on average, but the seven deeper than 0.1 eV were 0.4 off and the worst 1.4; formation energies were 0.5 eV off for Schottky and Frenkel pairs, nearly all in halides, and a like calculation of neutral oxygen vacancies was 0.8 eV off; those tests had no larger supercell."}, "notes": ["Only the nearest neighbours are listed, so longer bonds may be left out. An element's sites are numbered in the order in which the structure lists them. HSE06 often makes so wide a gap too narrow, by a few tenths of an eV or, in the widest, by over 2 eV, so levels may lie further from one edge or both than is given, and one just inside the true gap may be missed. The edges' error also passes into the formation energies of charged states, and of those with a shallow or localised carrier.", "The remaining notes are on the crystal's structure and ground state.", "The gap of an oxide of Zn, Cd, In or tetravalent Sn in r²SCAN is often half the real one."], "caution": "Some of these results are doubtful; see the notes after them.", "structure": {"cell": {"a": 3.321, "c": 12.045}, "sites": [["In", "2a", 0, 0, 0], ["Ga", "2c", "1/3", "2/3", 0.25], ["O", "2b", 0, 0, 0.25], ["O", "4f", "1/3", "2/3", 0.0875]], "relaxed_in": "r²SCAN", "starting_structure": "a measured one from the Crystallography Open Database"}, "values": {"host_band_gap_eV": 3.28, "stable_charges": [1, 0], "transition_levels": [{"charges": "+1/0", "above_valence_band_eV": 3.25, "below_conduction_band_eV": 0.02, "kind": "shallow donor"}], "formation_energy_with_fermi_level_at_valence_band_top_eV": {"+1": -2.97, "0": 0.29}, "formation_energy_with_fermi_level_in_mid_gap_eV": -1.33, "growth_for_these_energies": {"favours_the_defect": "most", "chemical_potentials_from_elements_at_0_K_eV": {"F": -3.82, "O": -3.09}, "in_equilibrium_with": ["solid Ga₂O₃ from the Materials Project", "solid InO from Alexandria", "solid InOF from the Materials Project"]}}, "ground_state": {"method": "r²SCAN", "program": "our DFT code", "energy_above_hull_meV_per_atom": 0, "magnetic_order": "none"}, "notes_on_the_results": {"notes": ["Charges from +1 to −1 were calculated, in a supercell of 90 atoms whose images lie 10.0 Å apart. There, at one mean-value k-point, away from Γ, VASP relaxed 20 defect structures with PBEsol, and then, with r²SCAN, the best at each charge that the defect held. A relaxation stops, often at its first step in the second functional, once it is predicted to gain under 4 meV more in the first or 8 meV in the second, and that gain is counted. One that runs out of steps may have up to 50 meV left. The size correction (after Kumagai and Oba) uses a static permittivity of 9.6 to 16.1 by axis. Each of two sites of O had its own search through the charges. The numbers here are for the site O2, on which the defect costs least in r²SCAN, to within 0.05 eV, at a charge of +1.", "Aligned by the mean electrostatic potential, HSE06's valence-band top lies 0.80 eV below r²SCAN's, and its conduction-band bottom 0.25 eV above r²SCAN's, whose gap is 2.22 eV with the supercell's settings. Unless it is said below, a deep level stays put while those edges move, so its depth changes by that edge's shift.", "With r²SCAN, VASP also relaxed the states that are stable or nearly so in a larger supercell, of 190 atoms whose images lie 13.8 Å apart, and corrected them likewise. That changed their energies by −0.03 eV at +1. The results include those changes, while the structures and any other state's energy are the first cell's. Counting from the valence-band top, the first cell alone gave (+1/0) shallow, about 0.024 eV from the conduction-band bottom by a hydrogen-like model.", "The level (+1/0) is shallow: no deeper state of its electron was found by a search that began in PBEsol, and a hydrogen-like model with a calculated band mass of 0.23 free-electron masses binds it by roughly 0.024 eV.", "At a charge of +1, it has 1 Ga at 2.14 Å and 3 In at 2.31 Å, where O had 1 Ga at 1.96 Å and 3 In at 2.19 Å.", "At a charge of −1 the extra electrons spread widely from each of the search's usual starting structures that settled in PBEsol, whose conduction band lies too low. So four distorted starting structures were relaxed again at a k-point where that band lies 1.38 eV higher. None gave a settled structure with those electrons localised in the gap. A DX centre isn't ruled out.", "The levels on the other site are only for information, and are from r²SCAN's energies in the first supercell, counted from HSE06's valence-band top. On O1 it costs 0.48 eV more in mid-gap, and has (+1/0) shallow, about 0.024 eV from the conduction-band bottom by a hydrogen-like model.", "F₂ and O₂ are taken as no richer than at 1000 K and 1 bar, and all else is at 0 K. With the Fermi level less than 2.97 eV above the valence-band top its energy is below zero, so it would form until it had pushed the Fermi level back."]}, "run_times": {"this_property": ["Our DFT code, r²SCAN single point (10 atoms, 98 k-points): 6 s on 4 vCPUs (Intel Xeon Platinum 8259CL).", "Our DFT code, HSE06 single point with band energies (10 atoms, 98 k-points, bands at 5 k-points): 22 s on 16 vCPUs (AMD EPYC).", "Our DFT code, r²SCAN single point with band energies (10 atoms, 243 k-points, bands at 4 k-points): 4 s on 4 vCPUs (AMD EPYC 9R05).", "Our DFT code, r²SCAN DFPT Γ-point phonons, permittivity and Born charges with their ground state (10 atoms, 192 k-points, further k-points of its own for the field's response): 4 s on one H100 GPU.", "pydefect, finite-size charge corrections, 20 runs: 2 to 3 s each on 4 vCPUs (AMD EPYC), summing to 46 s.", "Its runs, timed or not, include those on the perfect crystal, and any on an element, but not those behind its hull of competing phases."]}}